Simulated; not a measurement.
{"formula": "MgTe", "space_group": "P6_3mc", "property": "relaxed structure and ground state", "method": {"name": "MS2", "program": "VASP 6.6.1", "in_general": "The crystal is relaxed with density functional theory in VASP, a plane-wave PAW code, using MS2, a meta-GGA functional, with spin. DFT starts from a learned potential's guess (PET-MAD or PET-OMat) where that lies near the starting structure, and from the starting structure too where the guess goes far. A few collinear magnetic orders are tried wherever a moment survives, and the relaxation keeps the starting symmetry unless such an order lowers it. All this is at 0 K, for perfectly ordered crystals, without zero-point energy, spin–orbit coupling, a Hubbard U or long-range dispersion forces. VASP gives the energies, forces and stresses, and our own optimiser moves the atoms and the cell, with the stress corrected for the finite cutoff. In our tests, runs on one structure settled in states up to 0.17 eV per atom apart, and volumes were up to 8% too small.", "caveats": ["Spin–orbit coupling, which is left out, may narrow this gap. In our tests on 257 tellurides, pooled over methods from PBE and r²SCAN to hybrids and G₀W₀, it took 0.2 eV off the gap in the median, and up to 0.6."]}, "structure": {"cell": {"a": 4.579, "c": 7.43}, "sites": [["Mg", "2b", "1/3", "2/3", 0], ["Te", "2b", "1/3", "2/3", 0.377]], "relaxed_in": "MS2", "starting_structure": "a measured one from the Crystallography Open Database", "before_relaxation": {"space_group": "P6_3mc", "cell": {"a": 4.54, "c": 7.395}, "sites": [["Mg", "2b", "1/3", "2/3", 0], ["Te", "2b", "1/3", "2/3", 0.37]]}}, "values": {"volume_Å3_per_atom": 33.73, "density_g_per_cm3": 3.74, "formation_energy_eV_per_atom": -0.943, "band_gap_eV": 3.15, "least_direct_gap_eV": 3.15, "magnetic_order": "none"}, "measured": ["Measured at an unlisted temperature: a = 4.540 Å and c = 7.395 Å (Klemm and Wahl, Zeitschrift für anorganische und allgemeine Chemie 266, 289, 1951; COD 1538744). The relaxed volume is 2.2% larger. In the measured cell, the relaxed fractional coordinates put every atom within 0.03 Å of its measured place."], "notes_on_the_results": {"notes": ["Relaxed MgTe: space group P6_3mc, 4 atoms in the primitive cell, 33.73 Å³ per atom, 3.74 g/cm³", "Neighbours: Mg has 4 Te at 2.80 Å [MgTe₄ tetrahedron]. Te has 4 Mg at 2.80 Å.", "Formation energy: −0.943 eV per atom, from hcp Mg (space group P6_3/mmc) and trigonal Te (space group P3_121).", "Magnetism: no moments survive from a start with parallel spins.", "Band gap (MS2): 3.15 eV, direct, at Γ. Spin–orbit coupling, which is left out, may narrow this gap. In our tests on 257 tellurides, pooled over methods from PBE and r²SCAN to hybrids and G₀W₀, it took 0.2 eV off the gap in the median, and up to 0.6."]}, "run_times": {"this_calculation": ["VASP, MS2 single point, 2 runs (4 atoms): 37 s (48 k-points, spin-polarised, light settings) and 40 s (196 k-points) on 4 vCPUs (AMD EPYC).", "The learned potential PET-OMat, finite-difference Hessian to precondition DFT's relaxation (4 atoms): 13 s on 4 vCPUs (Intel Xeon).", "VASP, MS2 relaxation (4 atoms, 48 k-points, 3 steps): 83 s on 4 vCPUs (AMD EPYC).", "VASP, MS2 single point with band energies (4 atoms, 75 k-points, bands at 63 k-points): 1.8 min on 4 vCPUs (AMD EPYC).", "Together these used 19 vCPU-minutes."]}}